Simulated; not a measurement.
{"formula": "EuC6", "space_group": "P6_3/mmc", "property": "Bader charges", "method": {"name": "r²SCAN, with Bader's analysis of the density", "program": "our DFT code", "known_error": "In our tests on over 100 crystals, our DFT code's and VASP's mean charges of an element differed by 0.01 e in the median, and by about 0.3 e at most, in perchlorates, where our DFT code's match a calculation with all the electrons."}, "notes": ["A Bader charge is not an oxidation state: in a salt it's usually smaller, and in an alloy it also counts how the atoms share the space.", "Our own script averages the atoms' charges, and gives any maximum of the density on a bond between two like atoms of a non-metal or metalloid to those atoms.", "Electrons between the atoms, as in an electride, count as an atom's unless the density has a maximum there.", "The remaining notes are on the crystal's structure and ground state.", "r²SCAN puts Eu's filled 4f levels too high, which narrows the gap of a compound of divalent Eu or closes it, and its volume can be 5% too small.", "r²SCAN can choose the wrong magnetic order in a metal."], "structure": {"cell": {"a": 4.316, "c": 9.551}, "sites": [["Eu", "2c", "1/3", "2/3", 0.25], ["C", "12i", 0.3335, 0, 0]], "relaxed_in": "r²SCAN", "starting_structure": "a calculated one from the Materials Project"}, "values": {"mean_charges_e": {"Eu": 1.17, "C": -0.19}, "mean_basin_volumes_Å3": {"Eu": 25.6, "C": 8.6}}, "ground_state": {"method": "r²SCAN", "program": "our DFT code", "energy_above_hull_meV_per_atom": 0, "magnetic_order": "antiferromagnetic"}, "run_times": {"this_property": ["Our DFT code, r²SCAN single point with Bader charges (28 atoms, 432 k-points, spin-polarised): 31 s on 16 vCPUs (AMD EPYC)."]}}